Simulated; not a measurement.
{"formula": "V3SnC2", "space_group": "P6_3/mmc", "property": "magnetic moments under pressure", "method": {"name": "r²SCAN, from cells of slightly less and more volume with the shape and atoms relaxed, at 0 K", "program": "dft", "known_error": "In our tests of r²SCAN on three strongly magnetic metals, the net moment's fall with pressure was within 12% of the measured one in two of them, but three times too small in YFe₂, and in 29 crystals whose d ln m/d ln V was 1 or more, another meta-GGA found no magnetic order in half, and typically differed by a factor of two in the rest."}, "notes": ["The values leave out spin–orbit coupling.", "The remaining notes are on the crystal's structure and ground state.", "r²SCAN puts grey tin, the reference for Sn, about 0.1 eV per atom too far below white tin, the metal (against the real difference in Mehl et al., arXiv:2010.07168). So a metal's formation energy can be about 0.1 eV too high for each Sn atom, as our fit to measured intermetallics also finds, with a wide scatter. That changes its energy above the hull only where elemental Sn is a competing phase.", "r²SCAN can give a metal moments that are too large, or that the real one lacks, and can choose the wrong order."], "caution": "The crystal's structure or ground state is in some doubt; see the notes after the results.", "structure": {"cell": {"a": 3.028, "c": 17.953}, "sites": [["V", "2a", 0, 0, 0], ["V", "4f", "1/3", "2/3", 0.1233], ["Sn", "2b", 0, 0, 0.25], ["C", "4f", "1/3", "2/3", 0.5676]], "relaxed_in": "r²SCAN", "starting_structure": "a calculated one from the Open Quantum Materials Database"}, "values": {"log_moment_slope_with_log_volume": 3.16, "hydrostatic_bulk_modulus_GPa": 189}, "ground_state": {"method": "r²SCAN", "program": "dft", "energy_above_hull_meV_per_atom": 76, "magnetic_order": "antiferromagnetic", "kind_of_order_is_decided_in_this_method": false}, "notes_on_the_results": {"notes": ["With 2% less and more volume (steps of 0.02 in ln V), and the shape and atoms relaxed, in the same magnetic order, the pressure changes by +3.97 and −3.60 GPa, which is a bulk modulus of 189 GPa. Each 1% of volume changes a by 0.33% and c by 0.33%.", "The integral of the spin density's size, which is 0.35 μB per atom, changes by −6.20% when squeezed and by +6.42% when stretched, so d ln m/d ln V is 3.16.", "The remaining notes are on the crystal's structure and ground state.", "The magnetic order is undecided, since the lowest states are too close to rank with confidence.", "In its magnetic order, a distortion strains the crystal by up to 0.2% and shifts atoms by up to 0.02 Å, which is averaged out in the structure that is given."]}, "run_times": {"this_property": ["r²SCAN relaxation in a fixed cell, 6 runs (24 atoms, 308 k-points, spin-polarised): from 48 s (2 steps) to 84 s (4 steps) on 16 vCPUs (Intel Xeon), summing to 7.1 min."]}}